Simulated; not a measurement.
{"formula": "Sc3Co2Ge3", "space_group": "Cmcm", "property": "orbital make-up of the electronic states", "method": {"name": "r²SCAN, with Löwdin's projections of the states", "program": "our DFT code", "known_error": "In our tests on 61 crystals, our DFT code and VASP agreed within 0.05 eV on a centre and 1 point on a share nine times in ten, but another choice of orbitals often changes a share by 10 to 60% of itself, and typically moves a centre by 0.1 eV, or by 0.3 for an early metal's d and 0.7 for a metal's p."}, "notes": ["Our DFT code projects the states on free atoms' orbitals, made orthogonal by Löwdin's method, and our own script averages over energy, so counts and shares are approximate.", "A shell's centre is the mean energy of the middle 80% of its filled states, over all its element's atoms, and its marks are the means around their 10% and 90% points. Its count includes its share of the bonds, so a formally empty shell has one too.", "Energies are from the Fermi level, and states are counted down to −12 eV, or −17 for Sc 3d, Ge 4s and Ge 4p. A shell may have gaps between its marks, so its centre is a mean and needn't be a level. Weight in a distant band can pull a mark far out, and the centre too.", "Densities of states are of both spins, and are converged to about 5%, except beside narrow peaks and in dips. Those at the Fermi level are averaged over about 0.1 eV, so beside a steep edge they take in its tail.", "The rest of the states lies in shells that aren't named, such as most elements' outer s, or in no orbital, as between the atoms. Most metals' empty p shells aren't projected on, so their neighbours' counts and shares take in part of that weight.", "The d shell of Sc is wide enough to take in part of the neighbours' states, so its weight in the filled states and at the Fermi level can be too high.", "The remaining notes are on the crystal's structure and ground state.", "r²SCAN puts the magnetic metals Cr, Fe and Co too low in energy beside many of their compounds, so one that has been made can seem unstable, most of all where that element is among its competing phases.", "r²SCAN can give a metal moments that are too large, or that the real one lacks, and can choose the wrong order."], "values": {"filled_shells": {"Sc 3d": {"electrons_per_atom": 1.9, "centre_eV": -2.04, "lower_mark_eV": -6.3, "upper_mark_eV": -0.4}, "Co 3d": {"electrons_per_atom": 7.9, "centre_eV": -1.99, "lower_mark_eV": -3.6, "upper_mark_eV": -0.7}, "Ge 4s": {"electrons_per_atom": 1.4, "centre_eV": -9.17, "lower_mark_eV": -10.9, "upper_mark_eV": -5.5}, "Ge 4p": {"electrons_per_atom": 3.3, "centre_eV": -3.19, "lower_mark_eV": -5.7, "upper_mark_eV": -1.1}}, "states_at_the_fermi_level_per_eV_per_atom": 0.35, "mean_states_per_eV_per_atom_in_ranges_from_the_fermi_level": {"−1.5 to 0 eV": 0.89, "−0.3 to 0 eV": 0.37, "0 to 0.3 eV": 0.37, "0 to 1.5 eV": 0.62}, "shares_at_the_fermi_level_percent": {"Sc 3d": 41, "Co 3d": 37, "Ge 4p": 16, "Ge 4s": 1, "the rest": 5}, "states_at_the_fermi_level_per_eV_per_atom_of_its_element": {"Sc 3d": 0.38, "Co 3d": 0.52, "Ge 4s": 0.008, "Ge 4p": 0.15}}, "structure": {"cell": {"a": 4.029, "b": 9.962, "c": 13.129}, "sites": [["Sc", "4c", 0, 0.1429, 0.25], ["Sc", "8f", 0, 0.4179, 0.1108], ["Co", "8f", 0, 0.2873, 0.5874], ["Ge", "4c", 0, 0.8413, 0.25], ["Ge", "8f", 0, 0.116, 0.0429]], "relaxed_in": "r²SCAN", "starting_structure": "a measured one from the Crystallography Open Database"}, "ground_state": {"method": "r²SCAN", "program": "our DFT code", "energy_above_hull_meV_per_atom": 12, "magnetic_order": "antiferromagnetic"}, "notes_on_the_results": {"notes": ["Within 1.5 eV of the Fermi level the density of states, per eV and atom and averaged over about 0.1 eV, is highest (1.46) at −0.90 eV. It stays above half of that from −1.58 to −0.58 eV, which reaches beyond those 1.5 eV. Within 1.5 eV of the Fermi level it is lowest (0.34) at +0.10 eV."]}, "run_times": {"this_property": ["Our DFT code, r²SCAN single point with density of states (32 atoms, 108 k-points, 560-point k-mesh for the density of states, spin-polarised): 7.7 min on 16 vCPUs (AMD EPYC)."]}}